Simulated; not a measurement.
{"formula": "BiGaO3", "space_group": "P2_1/c", "property": "Bader charges", "method": {"name": "r²SCAN, with Bader's analysis of the density", "program": "our DFT code", "known_error": "In our tests on over 100 crystals, our DFT code's and VASP's mean charges of an element differed by 0.01 e in the median, and by about 0.3 e at most, in perchlorates, where our DFT code's match a calculation with all the electrons."}, "notes": ["A Bader charge is not an oxidation state: in a salt it's usually smaller, and in an alloy it also counts how the atoms share the space.", "Our own script averages the atoms' charges, and gives any maximum of the density on a bond between two like atoms of a non-metal or metalloid to those atoms.", "The values leave out spin–orbit coupling.", "The remaining notes are on the crystal's structure and ground state.", "With spin–orbit coupling a gap in r²SCAN is usually too narrow, so it needn't be nearer the real one than the gap without."], "caution": "The crystal's structure or ground state is in some doubt; see the notes after the results.", "structure": {"cell": {"a": 7.29, "b": 5.192, "c": 8.456, "beta": 116.82}, "sites": [["Bi", "4e", 0.2073, 0.2255, 0.1151], ["Ga", "4e", 0.4, 0.7411, 0.485], ["O", "4e", 0.1462, 0.6293, 0.4669], ["O", "4e", 0.3239, 0.0815, 0.3893], ["O", "4e", 0.4812, 0.5512, 0.3365]], "relaxed_in": "r²SCAN", "starting_structure": "a calculated one from the Alexandria database"}, "values": {"mean_charges_e": {"Bi": 1.94, "Ga": 1.94, "O": -1.29}, "mean_basin_volumes_Å3": {"Bi": 20.3, "Ga": 8.1, "O": 14.3}}, "ground_state": {"method": "r²SCAN", "program": "our DFT code", "energy_above_hull_meV_per_atom": 65, "magnetic_order": "none"}, "notes_on_the_results": {"notes": ["The remaining notes are on the crystal's structure and ground state.", "Another structure of this formula, a measured one (COD 4002370) in space group Pcca, lies 49 meV per atom below the crystal.", "Without spin–orbit coupling, a wide gap in r²SCAN of an oxide of Bi is typically within about 10% of the measured edge of absorption."]}, "run_times": {"this_property": ["Our DFT code, r²SCAN single point with Bader charges (20 atoms, 144 k-points): 14 s on 16 vCPUs (AMD EPYC)."]}}